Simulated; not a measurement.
{"formula": "C18H17BrO4", "space_group": "P-1", "property": "orbital make-up of the electronic states", "method": {"name": "r²SCAN+rVV10, with Löwdin's projections of the states", "program": "our DFT code", "known_error": "In our tests on 61 crystals, our DFT code and VASP agreed within 0.05 eV on a centre and 1 point on a share nine times in ten, but another choice of orbitals often changes a share by 10 to 60% of itself, and typically moves a centre by 0.1 eV, or by 0.3 for an early metal's d and 0.7 for a metal's p."}, "notes": ["Our DFT code projects the states on free atoms' orbitals, made orthogonal by Löwdin's method, and our own script averages over energy, so counts and shares are approximate.", "A shell's centre is the mean energy of the middle 80% of its filled states, over all its element's atoms, and its marks are the means around their 10% and 90% points. Its count includes its share of the bonds, so a formally empty shell has one too.", "What a shell has below the lowest energy that is counted, as in the 2s bands of N, O and F, is left out, so its count can be short.", "Energies are from the valence-band top, and states are counted down to −12 eV. A shell may have gaps between its marks, so its centre is a mean and needn't be a level. Weight in a distant band can pull a mark far out, and the centre too.", "The shares of the highest filled and the lowest empty state are means over any states that are degenerate with them. Those within 0.3 eV can differ, since a flatter band nearby can outweigh that state.", "The rest of the states lies in shells that aren't named, such as most elements' outer s, or in no orbital, as between the atoms.", "These states are calculated without spin–orbit coupling, which would split Br 4p.", "The remaining notes are on the crystal's structure and ground state.", "In a crystal of molecules, the gap in r²SCAN+rVV10 was typically 35 to 45% narrower than by G₀W₀ in our tests."], "structure": {"cell": {"a": 6.269, "b": 9.141, "c": 14.016, "alpha": 104.48, "beta": 94.92, "gamma": 99.01}, "sites": [["C", "2i", 0.0054, 0.08, 0.2515], ["C", "2i", 0.0839, 0.5275, 0.3197], ["C", "2i", 0.0939, 0.943, 0.2543], ["C", "2i", 0.1503, 0.6055, 0.9328], ["C", "2i", 0.1582, 0.8771, 0.6804], ["C", "2i", 0.163, 0.9185, 0.5911], ["C", "2i", 0.2638, 0.911, 0.2035], ["C", "2i", 0.2572, 0.1033, 0.9794], ["C", "2i", 0.3046, 0.8674, 0.5246], ["C", "2i", 0.3043, 0.7868, 0.7041], ["C", "2i", 0.3118, 0.6505, 0.2239], ["C", "2i", 0.3514, 0.3473, 0.8956], ["C", "2i", 0.372, 0.7822, 0.1884], ["C", "2i", 0.4101, 0.5231, 0.1983], ["C", "2i", 0.4207, 0.4739, 0.8601], ["C", "2i", 0.4463, 0.7771, 0.5504], ["C", "2i", 0.4498, 0.7374, 0.6398], ["C", "2i", 0.4562, 0.2221, 0.8721], ["H", "2i", 0.0183, 0.8679, 0.295], ["H", "2i", 0.0568, 0.4479, 0.6431], ["H", "2i", 0.0385, 0.4205, 0.2607], ["H", "2i", 0.0208, 0.5075, 0.897], ["H", "2i", 0.0508, 0.9884, 0.5718], ["H", "2i", 0.094, 0.7113, 0.9299], ["H", "2i", 0.0946, 0.1086, 0.9471], ["H", "2i", 0.2139, 0.5174, 0.3736], ["H", "2i", 0.1978, 0.6054, 1.0096], ["H", "2i", 0.222, 0.3469, 0.9415], ["H", "2i", 0.2527, -0.0038, 1.0002], ["H", "2i", 0.3044, 0.8965, 0.4543], ["H", "2i", 0.3045, 0.7566, 0.774], ["H", "2i", 0.3266, 0.9974, 0.167], ["H", "2i", 0.3162, 0.2001, 0.0447], ["H", "2i", 0.3586, 0.4202, 0.2213], ["H", "2i", 0.4341, 0.3302, 0.3416], ["O", "2i", 0.0588, 0.161, 0.1953], ["O", "2i", 0.1501, 0.6561, 0.2813], ["O", "2i", 0.3331, 0.6022, 0.879], ["O", "2i", 0.4056, 0.0984, 0.9071], ["Br", "2i", 0.3574, 0.2951, 0.5385]], "relaxed_in": "r²SCAN+rVV10", "starting_structure": "a measured one from the Crystallography Open Database"}, "values": {"filled_shells": {"C 2p": {"electrons_per_atom": 2.7, "centre_eV": -5.34, "lower_mark_eV": -9.5, "upper_mark_eV": -1.4}, "H 1s": {"electrons_per_atom": 0.7, "centre_eV": -5.86, "lower_mark_eV": -9.6, "upper_mark_eV": -3.2}, "O 2p": {"electrons_per_atom": 4.2, "centre_eV": -4.47, "lower_mark_eV": -8.1, "upper_mark_eV": -0.9}, "Br 4p": {"electrons_per_atom": 5.0, "centre_eV": -2.86, "lower_mark_eV": -6.1, "upper_mark_eV": -1.3}}, "shares_within_0.3_eV_of_the_valence_band_top_percent": {"C 2p": 73, "O 2p": 23, "H 1s": 2, "Br 4p": 1, "the rest": 1}, "shares_within_0.3_eV_of_the_conduction_band_bottom_percent": {"C 2p": 76, "O 2p": 19, "H 1s": 1, "Br 4p": 1, "the rest": 4}, "shares_of_the_highest_filled_state_percent": {"C 2p": 72, "O 2p": 24, "H 1s": 2, "Br 4p": 1, "the rest": 1}, "shares_of_the_lowest_empty_state_percent": {"C 2p": 76, "O 2p": 18, "H 1s": 1, "Br 4p": 1, "the rest": 4}}, "ground_state": {"method": "r²SCAN+rVV10", "program": "our DFT code", "energy_above_hull_meV_per_atom": 244, "magnetic_order": "none"}, "run_times": {"this_property": ["Our DFT code, r²SCAN+rVV10 single point with density of states (80 atoms, 36 k-points, 315-point k-mesh for the density of states): 3.6 min on 16 vCPUs (AMD EPYC)."]}}